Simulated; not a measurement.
{"formula": "La2H2TeSe", "space_group": "P-3m1", "property": "band gap", "method": {"name": "HSE06, without phonons or spin–orbit coupling, but for the values that name the coupling", "program": "dft", "known_error": "In our tests on 150 semiconductors to which it gave 1 to 4 eV, HSE06 missed the measured gap by 0.3 eV on average, and was up to about 1 eV too narrow in ionic ones."}, "notes": ["The change that spin–orbit coupling makes to the gap is from HSE06 made self-consistent with it.", "In our tests on 16 gaps under 4 eV, HSE06 with the coupling was 0.2 eV narrower than measured on average, and it can be 1 eV narrower in an ionic crystal."], "structure": {"cell": {"a": 4.187, "c": 8.454}, "sites": [["La", "2d", "1/3", "2/3", 0.2646], ["H", "2d", "1/3", "2/3", 0.739], ["Te", "1a", 0, 0, 0], ["Se", "1b", 0, 0, 0.5]], "relaxed_in": "r²SCAN", "starting_structure": "a calculated one from the Alexandria database"}, "values": {"band_gap_eV": 2.64, "gap_type": "direct", "valence_top_at": "Γ", "conduction_bottom_at": "Γ", "least_direct_gap_eV": 2.64, "band_gap_with_spin_orbit_eV": 2.4, "least_direct_gap_with_spin_orbit_eV": 2.4}, "ground_state": {"method": "r²SCAN", "program": "dft", "energy_above_hull_meV_per_atom": 10, "band_gap_eV": 2.22, "band_gap_with_spin_orbit_eV": 2.02, "magnetic_order": "none"}, "run_times": {"this_property": ["HSE06 single point with band energies (6 atoms, 72 k-points, bands at 2 k-points): 19 s on 16 vCPUs (Intel Xeon).", "HSE06 single point (6 atoms, 36 k-points): 6 s on 16 vCPUs (Intel Xeon).", "HSE06+SOC single point (6 atoms, 36 k-points): 27 s on 16 vCPUs (Intel Xeon).", "Together these used 14 vCPU-minutes."]}}